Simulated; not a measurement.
{"formula": "Ti6WCo5", "space_group": "Immm", "property": "magnetic moments under pressure", "method": {"name": "r²SCAN, from cells of slightly less and more volume with the shape and atoms relaxed, at 0 K", "program": "dft", "known_error": "In our tests of r²SCAN on three strongly magnetic metals, the net moment's fall with pressure was within 12% of the measured one in two of them, but three times too small in YFe₂, and in 29 crystals whose d ln m/d ln V was 1 or more, another meta-GGA found no magnetic order in half, and typically differed by a factor of two in the rest."}, "notes": ["The values leave out spin–orbit coupling.", "The remaining notes are on the crystal's structure and ground state.", "r²SCAN puts the magnetic metals Cr, Fe and Co too low in energy beside many of their compounds, so one that has been made can seem unstable, most of all where that element is among its competing phases.", "r²SCAN can give a metal moments that are too large, or that the real one lacks, and can choose the wrong order."], "values": {"log_moment_slope_with_log_volume": 2.47, "hydrostatic_bulk_modulus_GPa": 161}, "structure": {"cell": {"a": 4.273, "b": 6.035, "c": 12.805}, "sites": [["Ti", "4g", 0, 0.2543, 0], ["Ti", "8l", 0, 0.2482, 0.3317], ["W", "2b", 0, 0.5, 0.5], ["Co", "2c", 0.5, 0.5, 0], ["Co", "4i", 0, 0, 0.1681], ["Co", "4j", 0.5, 0, 0.3315]], "relaxed_in": "r²SCAN", "starting_structure": "a calculated one from the Alexandria database"}, "ground_state": {"method": "r²SCAN", "program": "dft", "energy_above_hull_meV_per_atom": 34, "magnetic_order": "ferromagnetic"}, "notes_on_the_results": {"notes": ["With 2% less and more volume (steps of 0.02 in ln V), and the shape and atoms relaxed, in the same magnetic order, the pressure changes by +3.37 and −3.09 GPa, which is a bulk modulus of 161 GPa. Each 1% of volume changes a by 0.33%, b by 0.33% and c by 0.33%.", "The integral of the spin density's size, which is 0.85 μB per atom, changes by −4.92% when squeezed and by +4.98% when stretched, so d ln m/d ln V is 2.47. The net moment changes by +0.013 and −0.017 μB per formula unit."]}, "run_times": {"this_property": ["r²SCAN relaxation in a fixed cell, 6 runs (12 atoms, 540 k-points, spin-polarised): from 23 s (2 steps) to 2.4 min (3 steps) on 16 vCPUs, summing to 4.5 min."]}}